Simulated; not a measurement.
{"formula": "SrFe2AsP", "space_group": "I4mm", "property": "Bader charges", "method": {"name": "r²SCAN, with Bader's analysis of the density", "program": "our DFT code", "known_error": "In our tests on over 100 crystals, our DFT code's and VASP's mean charges of an element differed by 0.01 e in the median, and by about 0.3 e at most, in perchlorates, where our DFT code's match a calculation with all the electrons."}, "notes": ["A Bader charge is not an oxidation state: in a salt it's usually smaller, and in an alloy it also counts how the atoms share the space.", "Our own script averages the atoms' charges, and gives any maximum of the density on a bond between two like atoms of a non-metal or metalloid to those atoms.", "Electrons between the atoms, as in an electride, count as an atom's unless the density has a maximum there.", "The remaining notes are on the crystal's structure and ground state.", "r²SCAN puts the magnetic metals Cr, Fe and Co too low in energy beside many of their compounds, so one that has been made can seem unstable, most of all where that element is among its competing phases.", "In square sheets of Fe in tetrahedra, r²SCAN gives moments that are too large, and often a gap. Real crystals with such sheets are mostly metals, with smaller moments or, as in FeSe and LiFeAs, no magnetic order.", "r²SCAN can give a metal moments that are too large, or that the real one lacks, and can choose the wrong order."], "caution": "The crystal's structure or ground state is in some doubt; see the notes after the results.", "structure": {"cell": {"a": 3.911, "c": 12.34}, "sites": [["Sr", "2a", 0, 0, 0], ["Fe", "4b", 0, 0.5, 0.2411], ["As", "2a", 0, 0, 0.3568], ["P", "2a", 0, 0, 0.6414]], "relaxed_in": "r²SCAN", "starting_structure": "a calculated one from the Materials Project"}, "values": {"mean_charges_e": {"Sr": 1.45, "Fe": 0.5, "As": -1.17, "P": -1.28}, "mean_basin_volumes_Å3": {"Sr": 18.9, "Fe": 12.6, "As": 26.2, "P": 24.0}}, "ground_state": {"method": "r²SCAN", "program": "our DFT code", "energy_above_hull_meV_per_atom": 5, "magnetic_order": "antiferromagnetic"}, "notes_on_the_results": {"notes": ["The remaining notes are on the crystal's structure and ground state.", "In its magnetic order, a distortion strains the crystal by up to 1.9%, which is averaged out in the structure that is given."]}, "run_times": {"this_property": ["Our DFT code, r²SCAN single point with Bader charges (10 atoms, 504 k-points, spin-polarised): 53 s on 16 vCPUs (AMD EPYC)."]}}